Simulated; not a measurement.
{"formula": "Ba3P2", "space_group": "I-42d", "property": "effective masses", "method": {"name": "r²SCAN+rVV10 without spin–orbit coupling or phonons, as the bare bands' conductivity masses, averaged over each edge's carriers at 300 K", "program": "The DFT code and BoltzTraP2 26.3.1"}, "notes": ["A carrier's mass is the harmonic mean over directions.", "The distance to the next band is the least at one k-point, among the states within 0.1 eV of the edge.", "Spin–orbit coupling splits a degenerate valence top, and can make the holes' density-of-states mass lighter.", "The calculated cell is nearly 3 copies of a smaller one. That folds the bands, so the next band can be the same one, brought from another wavevector."], "caution": "Some of these results are doubtful; see the notes after them.", "values": {"electron_mass_mₑ": 0.81, "electron_masses_by_direction_mₑ": {"in the ab plane": 1.9, "along c": 0.38}, "electron_density_of_states_mass_mₑ": 0.73, "effective_density_of_conduction_states_at_300_K_per_cm3": 1.6e+19, "distance_to_the_next_conduction_band_eV": 0.32, "hole_mass_mₑ": 1.0, "hole_masses_by_direction_mₑ": {"in the ab plane": 0.8, "along c": 2.0}, "hole_density_of_states_mass_mₑ": 1.4, "effective_density_of_valence_states_at_300_K_per_cm3": 4.2e+19, "distance_to_the_next_valence_band_eV": 0.0}, "structure": {"cell": {"a": 9.775, "c": 29.275}, "sites": [["Ba", "16e", 0.0633, 0.1862, 0.0653], ["Ba", "16e", 0.0692, 0.188, 0.3909], ["Ba", "16e", 0.0851, 0.1622, 0.7319], ["P", "8c", 0, 0, 0.1652], ["P", "8d", 0.3783, 0.25, 0.125], ["P", "16e", 0.138, 0.2399, 0.2885]], "relaxed_in": "r²SCAN+rVV10", "starting_structure": "a calculated one from the Materials Project"}, "ground_state": {"method": "r²SCAN+rVV10", "program": "dft", "energy_above_hull_meV_per_atom": 0, "magnetic_order": "none"}, "notes_on_the_results": {"notes": ["Two bands meet at the valence top, to within 5 meV.", "The gap of these bands, 0.35 eV, is well under HSE06's with spin–orbit coupling, 0.64, so their edges may be other states than the real ones, or have other shapes.", "The remaining notes are on the crystal's structure and ground state.", "Learned potentials relaxed some other structures of this formula and put them higher, and DFT didn't calculate them, so one may still be lower.", "In r²SCAN+rVV10, a gap as narrow as this crystal's is often half the real one, or less."], "on_the_method": {"known_error": "These bands' gap is far from HSE06's, which our tests don't cover, and a light band's mass can then be off by a factor of two or more."}}, "run_times": {"this_property": ["r²SCAN+rVV10 single point with band energies, 6 runs (40 atoms, 32 k-points): from 29 s (bands at 9 k-points) to 6.2 min (bands at 320 k-points) on 16 vCPUs (AMD EPYC), summing to 18 min.", "BoltzTraP2, band interpolation and Boltzmann transport (40 atoms, 14 bands, 186 irreducible k-points): 4 s on 4 vCPUs (AMD EPYC).", "Together these used 4.8 vCPU-hours."]}}